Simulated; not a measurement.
{"step": "the O vacancy + H₂ → 2 H on its cations", "site": "a vacancy of O", "place": "1.2 Å into the amorphous ZrO₂ from interface 1, amorphous ZrO₂ under amorphous SiO₂", "stack": "amorphous ZrO₂ on amorphous SiO₂", "series": ["the reactions of one O vacancy (at O222, a vacancy of O) in a stack of amorphous ZrO₂ on amorphous SiO₂, by the reagent", "the O vacancy + H₂ → 2 H on its cations, at the vacancy that O222 leaves in a stack of amorphous HfO₂ on amorphous SiO₂, and in stacks of the same bonding, by the share of Zr among Hf and Zr"], "model": "The clean cell has 225 atoms and is 11.0 × 11.0 Å in the plane. It repeats 12 Å of amorphous ZrO₂ and 12 Å of amorphous SiO₂, with no vacuum. The periodic stack has 12 Å of amorphous ZrO₂ and 12 Å of amorphous SiO₂, with two abrupt interfaces and no hydrogen. Both glasses were melted and quenched together, with walls to keep their cations from mixing, on the learned potential NEP89, and then annealed on the learned potential PET-MAD, while a restraint kept the layers from polarising along the normal. This one was chosen from 12 that r²SCAN relaxed, by their energies, gaps, built-in fields and odd coordinations. It was made with Hf, of which Zr then replaced all. r²SCAN aged it by keeping whichever of 483 local disturbances lowered it, and relaxed its atoms and its period at a fixed area. It is one model of many possible local structures.", "method": "Plane-wave PAW DFT in our DFT code, with waves that fade out about a cutoff of 510 eV and end at 561, the one k-point (¼, ¼, ¼) and 0.01 eV of Gaussian smearing. A model of springs sketched routes for this step, with its possible partners and the sides from which they meet. PET-MAD and another learned potential followed those, and proposed 2 routes. The meta-GGA r²SCAN took a single point at each one's top, and relaxed the ends of each, with all atoms free in a fixed lattice. It ran a climbing-image nudged elastic band of five inner images on 2 of them, and the one with about the lowest top is given, with a preference for the named bonds and for low ends. The screened hybrid HSE06 then relaxed that route's ends and band again. The values in the double range-separated hybrid HISS are single points on HSE06's structures. The values in r²SCAN+rVV10 and the GGA RPBE are single points on r²SCAN's structures. The periodic images of each stage's fitted dipole are removed by this study's own model of layered dielectrics. Every functional's start, top and end were solved with a search for lower electronic states. This is one step at one site of one model, and another mechanism can be lower. The energies have no vibrations, tunnelling or temperature.", "known_errors": "Against 10 measured activation energies of H₂'s reaction with dangling bonds and of the H's loss, with zero-point terms, HSE06 was 0.35 eV off on average (16% of their size). That missed our marks, but beat predicting no change between like cases. The others' mean misses were: HISS 0.36 eV (17%), r²SCAN 0.39 eV (18%). At the Si and Ge of a channel, its barriers counted from H₂ in the gas were on average 0.33 eV too low (21%), and its energies to free an H atom 0.48 eV too high (18%). Some of the measured barriers count from H₂ dissolved in the oxide, which could move that first error by 0.1 eV (6%) either way. Those are all in Si, SiGe, SiC or SiO₂, and no other material's, passivant's or step's energy was checked. In 162 cases drawn at random, a wider search from another seed found a top over 0.1 eV lower in r²SCAN for 11, by up to 1.05 eV (65% of its barrier). In 124 cases, VASP's r²SCAN barrier on the same structures differed by 0.01 eV on average (0.9%). A site alone was relaxed once from the clean stack's structure, with no search for lower forms. ", "notes": ["In HSE06 and r²SCAN the step between the relaxed ends differs from its name, as O44–Si136 also forms.", "In HSE06 and r²SCAN the start's H₂ is stretched, so it is bound to the site and not free.", "In HSE06 and r²SCAN an atom over 5 Å away moves by over 0.4 Å between the ends, so the energies may include a change in the stack itself.", "The two paths differ in whether Zr35–O43 changes, so some of the functionals' spread may come from that."], "conventions": "The reaction energy is the end's less the start's. Each is this route's own local minimum, with the reactants or the products side by side, and their lowest form can lie well under it. Atoms keep their numbers in the clean stack, but for added ones and the site's own H, which follow those, and z runs across the layers. Each near atom is given in one periodic image, so a bond may cross the cell's edge. An IAO charge is an atom's charge in our DFT code's intrinsic atomic orbitals.", "bonds_in_HSE06": {"broken": ["Zr24–O195", "Zr35–O43", "H226–H227"], "formed": ["Zr8–O71", "Zr19–O76", "Zr20–H227", "Zr35–O120", "Zr40–O209", "Zr40–H226", "O44–Si136"]}, "barrier_eV": {"HSE06": 0.12, "HISS": 0.16, "r²SCAN": 0.07, "r²SCAN+rVV10": 0.07, "RPBE": 0.15}, "reverse_barrier_eV": {"HSE06": 1.62, "HISS": 1.79, "r²SCAN": 1.64, "r²SCAN+rVV10": 1.64, "RPBE": 1.57}, "reaction_energy_eV": {"HSE06": -1.5, "HISS": -1.63, "r²SCAN": -1.57, "r²SCAN+rVV10": -1.57, "RPBE": -1.42}, "eV over the neutral site alone and H₂ in the gas": {"start": {"HSE06": 0.45, "HISS": 0.45, "r²SCAN": 0.36, "r²SCAN+rVV10": 0.25, "RPBE": 0.71}, "top": {"HSE06": 0.57, "HISS": 0.61, "r²SCAN": 0.43, "r²SCAN+rVV10": 0.32, "RPBE": 0.86}, "end": {"HSE06": -1.05, "HISS": -1.18, "r²SCAN": -1.21, "r²SCAN+rVV10": -1.32, "RPBE": -0.7}}, "agreement_of_the_functionals": {"spread_of_the_barrier": "0.09 eV, or 75% of HSE06's barrier", "all_give_the_reaction_energy_one_sign": true}, "paths": {"HSE06": {"distance_along_it_angstrom": [0.0, 0.64, 1.39, 2.63, 3.73, 5.16, 6.33], "uncorrected_energy_eV": [0.0, 0.02, 0.12, -1.25, -1.46, -1.46, -1.5], "lengths_angstrom": {"Zr8–O71": [3.26, 3.26, 3.26, 3.25, 3.19, 3.01, 2.52], "Zr19–O76": [3.52, 3.52, 3.53, 3.52, 3.48, 3.26, 2.56], "Zr20–H227": [2.93, 3.05, 2.73, 1.98, 1.89, 1.88, 1.89], "Zr24–O195": [2.15, 2.19, 2.3, 2.46, 2.68, 2.78, 2.86], "Zr24–H226": [2.27, 2.24, 2.05, 2.03, 2.01, 2.07, 2.07], "Zr35–O43": [2.77, 2.8, 2.83, 2.84, 2.9, 2.94, 3.11], "Zr35–O120": [2.95, 2.92, 2.91, 2.92, 2.82, 2.73, 2.63], "Zr40–O209": [3.7, 3.68, 3.67, 3.77, 3.43, 2.71, 2.29], "Zr40–H226": [3.13, 2.9, 2.54, 2.03, 1.97, 1.98, 2.0], "O44–Si136": [2.87, 2.84, 2.8, 2.76, 2.57, 2.04, 1.94], "H226–H227": [0.78, 0.79, 0.92, 1.84, 1.96, 1.93, 1.93]}}, "r²SCAN": {"distance_along_it_angstrom": [0.0, 1.14, 2.19, 3.26, 4.27, 5.34, 6.39], "uncorrected_energy_eV": [0.0, 0.07, -1.06, -1.4, -1.42, -1.5, -1.57], "lengths_angstrom": {"Zr8–O71": [3.24, 3.25, 3.24, 3.21, 3.07, 2.91, 2.49], "Zr19–O76": [3.52, 3.53, 3.53, 3.5, 3.39, 3.13, 2.57], "Zr20–H227": [2.93, 2.77, 2.03, 1.91, 1.89, 1.88, 1.89], "Zr24–O195": [2.17, 2.31, 2.41, 2.62, 2.69, 2.75, 2.83], "Zr24–H226": [2.26, 2.07, 2.03, 2.0, 2.03, 2.07, 2.07], "Zr35–O120": [2.85, 2.81, 2.83, 2.74, 2.66, 2.59, 2.53], "Zr40–O209": [3.68, 3.66, 3.77, 3.5, 3.09, 2.51, 2.29], "Zr40–H226": [3.08, 2.53, 2.1, 1.98, 1.98, 2.0, 2.01], "O44–Si136": [2.87, 2.81, 2.79, 2.62, 2.5, 2.04, 1.93], "H226–H227": [0.78, 0.9, 1.75, 1.95, 1.95, 1.93, 1.93]}}}, "hydrogen's_vibrations_in_r²SCAN": {"moving_atoms_with_all_others_held": ["H226", "H227"], "harmonic_modes_per_cm": {"start": [232, 483, 589, 815, 1160, 3660], "top": ["413i", 536, 823, 1113, 1709, 2166], "end": [521, 796, 868, 1194, 1433, 1966], "H₂ in the gas": [4437]}, "zero_point_energy_to_add_eV": {"barrier": {"H": -0.037, "D": -0.026}, "top_over_H₂_in_the_gas": {"H": 0.12, "D": 0.08}, "reverse_barrier": {"H": -0.027, "D": -0.019}, "reaction_energy": {"H": -0.01, "D": -0.007}}}, "rates": {"about": "Estimates as (kT/h) exp(−barrier/kT), with any zero-point term above, and with no entropy or tunnelling. They are for atoms that already lie as at that end, so the supply of a reactant isn't in them. A barrier under 0.15 eV has none, nor has a path with no top between its ends, or an end that is held or that lies over a dip. The isotope ratio is from the harmonic partition functions of the modes above. An error of 0.1 eV is a factor of 18 at 125 °C, and of 6 at 400 °C.", "reverse at 125 °C": {"log10_per_second": {"HSE06": -7.2, "HISS": -9.4, "r²SCAN": -7.5, "r²SCAN+rVV10": -7.5, "RPBE": -6.6}, "spread_in_decades": 2.8, "rate_over_that_with_D_for_every_moving_H": 1.4}, "reverse at 400 °C": {"log10_per_second": {"HSE06": 1.2, "HISS": -0.1, "r²SCAN": 1.1, "r²SCAN+rVV10": 1.1, "RPBE": 1.6}, "spread_in_decades": 1.7, "rate_over_that_with_D_for_every_moving_H": 1.4}}, "electrons_in_HSE06": {"gap of amorphous ZrO₂, eV": 5.06, "start": {"iao_charges": {"H226": 0.08, "H227": -0.05, "Zr24": 1.41, "Zr40": 1.48, "Zr20": 1.34}, "localised orbitals over the valence edge of amorphous ZrO₂": [{"eV": 3.18, "spin": "both", "filling": 1.0, "largest_shares": {"Zr20": 0.2, "Zr40": 0.17, "Zr24": 0.15, "H227": 0.12}}]}, "top": {"iao_charges": {"H226": -0.02, "H227": -0.08, "Zr24": 1.35, "Zr40": 1.54, "Zr20": 1.41}, "localised orbitals over the valence edge of amorphous ZrO₂": [{"eV": 2.96, "spin": "both", "filling": 1.0, "largest_shares": {"H227": 0.19, "Zr20": 0.14, "Zr24": 0.14, "H226": 0.14}}, {"eV": 5.29, "spin": "both", "filling": 0.0, "largest_shares": {"Zr40": 0.26, "H227": 0.04}}]}, "end": {"iao_charges": {"H226": -0.32, "H227": -0.26, "Zr24": 1.53, "Zr40": 1.65, "Zr20": 1.52}, "localised orbitals over the valence edge of amorphous ZrO₂": [{"eV": 0.52, "spin": "both", "filling": 1.0, "largest_shares": {"H226": 0.31, "H227": 0.21, "Zr24": 0.06, "O162": 0.05}}]}}, "ends_in_HSE06": {"start": [{"atom": "H226", "bonds_angstrom": {"H227": 0.78}}, {"atom": "H227", "bonds_angstrom": {"H226": 0.78, "Zr24": 2.194}, "bond_angles_degrees": [85.3]}, {"atom": "Zr24", "bonds_angstrom": {"O72": 1.996, "O162": 2.089, "O80": 2.14, "O195": 2.151, "O191": 2.158, "H227": 2.194}}, {"atom": "Zr40", "bonds_angstrom": {"O46": 2.011, "O50": 2.037, "O198": 2.179, "O114": 2.219, "O207": 2.389}}, {"atom": "Zr20", "bonds_angstrom": {"O195": 2.1, "O91": 2.115, "O109": 2.159, "O106": 2.164, "O50": 2.221, "O69": 2.31}}], "end": [{"atom": "H226", "bonds_angstrom": {"Zr40": 2.002, "Zr24": 2.069}, "bond_angles_degrees": [145.8]}, {"atom": "H227", "bonds_angstrom": {"Zr24": 1.881, "Zr20": 1.889}, "bond_angles_degrees": [136.1]}, {"atom": "Zr24", "bonds_angstrom": {"H227": 1.881, "O72": 1.958, "O162": 2.059, "H226": 2.069, "O80": 2.088, "O191": 2.156}}, {"atom": "Zr40", "bonds_angstrom": {"O46": 1.981, "H226": 2.002, "O50": 2.097, "O198": 2.176, "O207": 2.226, "O209": 2.289, "O114": 2.595}}, {"atom": "Zr20", "bonds_angstrom": {"H227": 1.889, "O195": 2.068, "O106": 2.094, "O91": 2.104, "O69": 2.148, "O109": 2.216, "O50": 2.559}}]}, "near_atoms_in_HSE06_angstrom": {"start": {"H227": [0.52, 0.06, 0.34], "H226": [0.76, -0.29, 1.0], "Zr24": [0.04, -1.97, -0.34], "Zr40": [-1.61, 1.29, -0.3], "O50": [-0.28, 1.91, -1.71], "O46": [-0.7, 2.11, 1.3], "O162": [-1.77, -1.61, 0.63], "Zr20": [0.9, 0.24, -2.56], "O72": [1.29, -2.33, 1.17], "O195": [1.7, -1.46, -1.61], "O114": [-2.84, -0.17, -1.44], "O49": [0.86, 0.89, 2.94], "O91": [2.68, 0.89, -1.61], "O80": [-0.84, -2.45, -2.23], "O207": [-3.26, 0.66, 1.31], "Si125": [0.11, 2.31, 2.68], "O197": [-1.41, -1.48, 3.21], "O109": [-0.78, -0.05, -3.88], "O179": [3.67, -1.34, 0.68], "Zr10": [3.78, -0.82, -1.18], "Si126": [2.86, -2.61, 1.31], "O191": [-0.31, -4.1, -0.47], "Zr36": [-3.98, -1.06, 0.19], "O198": [-3.09, 2.54, -1.32], "Zr3": [-2.33, -1.47, -3.21], "Zr34": [0.68, 3.58, -2.44], "O69": [1.65, 2.06, -3.76], "O106": [1.72, -0.91, -4.2], "O44": [-3.85, -1.86, 2.02], "Si136": [-3.98, 0.91, 2.77], "Zr8": [3.6, 2.31, -2.83], "O71": [4.75, 2.91, 0.16], "O209": [-3.81, 4.06, 0.83], "O120": [-1.8, -2.11, -5.16], "Zr19": [-4.78, 3.93, -0.85], "O43": [-3.78, 5.22, -2.15], "O76": [5.26, 4.09, 2.53], "Zr35": [-3.32, -4.58, -4.6]}, "top, those over 0.1 Å from the start": {"H227": [0.0, 0.0, 0.0], "H226": [-0.07, -0.29, 0.87], "O46": [-0.73, 2.21, 1.28], "O162": [-1.9, -1.82, 0.59], "O72": [1.37, -2.17, 1.11], "O195": [1.76, -1.5, -1.69], "O179": [3.8, -1.36, 0.65]}, "end, those over 0.1 Å from the start": {"H227": [0.08, -0.24, -1.19], "H226": [-0.85, 0.04, 0.47], "Zr24": [-0.23, -1.81, -0.21], "Zr40": [-1.78, 1.76, 0.0], "O50": [-0.32, 1.98, -1.49], "O46": [-0.74, 2.53, 1.5], "O162": [-2.03, -2.09, 0.74], "Zr20": [1.09, 0.23, -2.72], "O72": [1.24, -1.96, 1.07], "O195": [2.0, -1.46, -1.96], "O114": [-2.72, -0.16, -1.47], "O49": [0.76, 0.99, 2.96], "O80": [-0.82, -2.34, -2.14], "Si125": [0.16, 2.49, 2.82], "O197": [-1.46, -1.85, 3.29], "Zr10": [3.89, -0.85, -1.27], "Si126": [2.77, -2.47, 1.26], "O191": [-0.16, -3.95, -0.42], "Zr36": [-3.87, -1.0, 0.07], "O198": [-3.13, 2.55, -1.51], "Zr34": [0.58, 3.59, -2.35], "O106": [1.7, -0.85, -4.41], "O44": [-3.92, -1.4, 2.23], "Si136": [-4.05, 0.46, 2.78], "Zr8": [3.66, 2.41, -2.65], "O71": [4.49, 2.77, -0.3], "O209": [-3.3, 3.31, 0.7], "O120": [-1.87, -2.19, -5.16], "O43": [-3.78, 5.22, -1.94], "O76": [5.54, 3.96, 1.66], "Zr35": [-3.25, -4.37, -4.66]}}, "other_routes_in_r²SCAN": ["It came to the given one's energies again."], "run_times": ["r²SCAN relaxation in our DFT code (225 atoms): 62 s on 16 vCPUs (AMD EPYC).", "r²SCAN single point with a search for lower states in our DFT code (225 atoms): 164 s on 16 vCPUs (AMD EPYC).", "sketches of the reaction's routes from a model of springs: 3 s on 2 vCPUs (AMD EPYC).", "searches for saddles and their ends with a learned potential, and not DFT (226 atoms): 100 s on one shared H100.", "r²SCAN single point in our DFT code, 2 runs (226 atoms): 49 to 87 s each on 16 vCPUs (AMD EPYC, AMD EPYC 9755).", "r²SCAN relaxation of a reaction's end in our DFT code, 4 runs (226 atoms): 198 to 675 s each on 16 vCPUs (AMD EPYC, Intel Xeon).", "search of the reaction's routes with the learned potential PET-MAD (226 atoms): 824 s on 16 vCPUs (AMD EPYC).", "r²SCAN elastic band in our DFT code, 2 runs (226 atoms): 863 to 1,473 s each on 16 vCPUs (AMD EPYC, AMD EPYC 9755).", "r²SCAN single point with a search for lower states in our DFT code, 4 runs (224 to 226 atoms): 16 to 22 s each on one H100.", "r²SCAN relaxation of a reaction's end in our DFT code (224 atoms): 11 s on one H100.", "HSE06 relaxation in our DFT code (225 atoms): 460 s on 16 vCPUs (AMD EPYC).", "HSE06 single point with a search for lower states in our DFT code (225 atoms): 636 s on 32 vCPUs (AMD EPYC).", "HSE06 relaxation of a reaction's end in our DFT code, 3 runs (224 to 226 atoms): 16 to 25 s each on one H100.", "HSE06 elastic band in our DFT code (226 atoms): 150 s on one H100.", "HSE06 single point with a search for lower states in our DFT code, 4 runs (224 to 226 atoms): 39 to 48 s each on one H100.", "HISS single point with a search for lower states in our DFT code, 4 runs (224 to 226 atoms): 55 to 74 s each on one H100.", "HISS single point with a search for lower states in our DFT code (225 atoms): 663 s on 32 vCPUs (AMD EPYC).", "RPBE single point with a search for lower states in our DFT code, 4 runs (224 to 226 atoms): 9 to 17 s each on one H100.", "RPBE single point with a search for lower states in our DFT code (225 atoms): 156 s on 16 vCPUs (Intel Xeon).", "r²SCAN+rVV10 single point with a search for lower states in our DFT code, 4 runs (224 to 226 atoms): 15 to 21 s each on one H100.", "r²SCAN+rVV10 single point with a search for lower states in our DFT code (225 atoms): 294 s on 16 vCPUs (Intel Xeon).", "r²SCAN displacements of hydrogen in our DFT code, 3 runs (226 atoms): 245 to 475 s each on 16 vCPUs (AMD EPYC 9R45, Intel Xeon)."]}